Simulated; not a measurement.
{"step": "SiCl2N(CH3)2* → N(CH3)2* + SiCl2*", "face": "C54-TiSi₂(111)", "about": "Part of a network of reactions for the thermal atomic layer deposition of TiSi2 on itself. The slab was cut from the crystal at rev-vdW-DF2's lattice (a = 4.805, b = 8.267, c = 8.541 Å), and is 6.9 Å thick, with its lowest 42% of atoms held and Si outermost. In rev-vdW-DF2 it had the lowest surface energy of 26 endings of 9 low-index faces that aren't polar, each in its smallest cell, at chemical potentials midway between those of the film's equilibria with its two neighbouring solids. In rev-vdW-DF2's tests of this slab with Cl, CO and an adatom, a finer k-mesh than the energies' moved an energy of adsorption by up to 0.01 eV (1.1%), a wider cell (where the site was the same) by 0.006 eV (0.5%), and more held layers by 0.04 eV (3.5%), where the percentages are of those energies' mean size. The film is taken to be this form of the crystal, though it may grow in another, or be amorphous.", "method": "Plane-wave PAW DFT in our DFT code. rev-vdW-DF2 made the structures and vibrations, from starts that learned potentials proposed, and r²SCAN+rVV10, optB88-vdW and RPBE are single points on those structures. optB88-vdW is close kin to rev-vdW-DF2, so their agreement shows little, and RPBE has no dispersion, so it binds large fragments too weakly. A star marks what is adsorbed. Each fragment is alone in its cell on a clean face, where a film that grows is crowded and rough. Energies are electronic, with no zero-point energy unless they say so. The slab is Ti24Si48, with its lowest 30 atoms held, in a cell of 1.36 nm² by 25 Å, with a dipole correction. Its k-mesh is 2×2 shifted for structures and 3×3 for energies, which are extrapolated from a Gaussian smearing of 0.2 eV. Each energy had a search for lower electronic states. rev-vdW-DF2's also tested for a magnet, and the other methods have spin only where it found one. Wavenumbers are with the slab held still, so by the reduced mass the stretch of a bond to one of its atoms is too low, by up to about half where that atom is much the lighter. Reactants and products are each at their lowest found, and apart, from runs that aren't among those timed here. Atoms count as bonded within 1.22 times the sum of their covalent radii plus 0.1 Å, and hollows of different stacking aren't told apart.", "search": "The learned potential PET-MAD began 18 scans and 40 guesses with the bonds half made, and refined the lowest, which it also tried at 24 other places. Another learned potential climbed from 32 copies of the lowest tops. DFT tried 2 of the lowest paths, and a lower one may exist. Moves between sites and conformers are taken to be faster than the step. One calculator jumped between all these structures, which is the likely cause of any warning on its trajectory's energy.", "known_errors": ["Against 15 barriers of small molecules on Ru, Rh, Ir and NiAl, derived from measurements (three are those of functionals that match molecular beams, one of them RPBE), the mean absolute error was 0.41 eV (46% of the mean size) in rev-vdW-DF2, 0.50 (55%) in r²SCAN+rVV10, 0.35 (39%) in optB88-vdW and 0.16 (18%) in RPBE. On average rev-vdW-DF2 put the 7 from the gas 0.56 eV (77%) too low, the 5 splittings on the surface 0.29 eV (31%) too low and the 3 recombinations 0.28 eV (22%) too high. In rev-vdW-DF2, 29 differences between them of over 0.2 eV (0.87 on average) were 58% off, and 86% had the right sign. So rev-vdW-DF2 missed our pass mark (0.2 eV and 25%, with differences under 50% off and 85% right in sign). RPBE met it. Trends between faces are barely tested. No measured case had a halogen, a precursor or a large ligand, or was on Mo or a silicide.", "A random 162 steps were searched again on PET-MAD alone, about three times as hard and from another seed. In rev-vdW-DF2 its top was over 0.1 eV lower (about 14% of a typical barrier) in 24, and that much higher in 11. Only 10 of the lower ones were converged saddles that lead to the products, and those were at most 0.5 eV lower.", "As a test of the program alone, VASP made r²SCAN+rVV10 single points on the same structures for 1099 steps of smaller fragments without spin. Its barriers differed from our DFT code's by a mean 0.004 eV (0.6% of their mean size), and by at most 0.03."], "outcome": "The top is a saddle that was converged on DFT's forces, with a negative curvature along its mode. DFT relaxations from its two sides gave the structures before and after it. Those could stop at 0.05 eV/Å, so either may be a shelf and no true minimum.", "top_above_the_reactants_eV": {"rev-vdW-DF2": 0.7, "r²SCAN+rVV10": 0.75, "optB88-vdW": 0.69, "RPBE": 0.56, "range": "0.19 eV, 28% of their mean size (0.06 eV without RPBE)"}, "reaction_energy_eV": {"rev-vdW-DF2": 0.39, "r²SCAN+rVV10": 0.41, "optB88-vdW": 0.44, "RPBE": 0.41, "range": "0.05 eV, 12% of their mean size (0.05 eV without RPBE)", "signs": "agree"}, "rates": {"about": "By transition-state theory, at kT/h over the highest in free energy of the top and the two sides, with no tunnelling, diffusion or count of equivalent paths. Where two fragments meet, a constant is per site, and is to be multiplied by both coverages. The adsorbate's atoms vibrate harmonically on a rigid slab, with imaginary modes and those under 50 cm⁻¹ raised to that, which understates the entropy of what is loosely bound.", "°C": [200, 300, 400], "forward": {"rev-vdW-DF2_zero_point_change_to_the_top_eV": -0.06, "rev-vdW-DF2_prefactor_over_the_top_at_300_°C_per_s": "4.2e+13", "log10_rate_constant_per_s": {"rev-vdW-DF2": [6.7, 8.0, 8.9], "r²SCAN+rVV10": [6.2, 7.5, 8.5], "optB88-vdW": [6.8, 8.1, 9.0], "RPBE": [8.2, 9.2, 9.9], "range": [2.0, 1.7, 1.4], "range_without_RPBE": [0.6, 0.6, 0.5]}}, "backward": {"rev-vdW-DF2_zero_point_change_to_the_top_eV": -0.03, "rev-vdW-DF2_prefactor_over_the_top_at_300_°C_per_s": "1.0e+13", "log10_rate_constant_per_s": {"rev-vdW-DF2": [10.0, 10.6, 11.0], "r²SCAN+rVV10": [9.6, 10.2, 10.7], "optB88-vdW": [10.6, 11.1, 11.4], "RPBE": [11.6, 11.9, 12.1], "range": [2.0, 1.7, 1.4], "range_without_RPBE": [1.0, 0.9, 0.7]}}}, "in_rev-vdW-DF2": {"apart": {"SiCl2N(CH3)2*": "N to 1 Si; Si to 1 Si and 1 Ti", "N(CH3)2*": "N to 1 Si and 1 Ti", "SiCl2*": "Si to 2 Si and 1 Ti"}, "along_the_path": {"before": {"eV_against_the_top_on_the_structures_mesh": -0.7, "parting_N5–Si10_Å": 1.92, "bonded": "N to 1 Si; Si to 1 Si and 1 Ti"}, "top": {"eV_against_the_top_on_the_structures_mesh": 0.0, "parting_N5–Si10_Å": 3.0, "bonded": "N to 1 Si; Si to 1 Si and 1 Ti"}, "after": {"eV_against_the_top_on_the_structures_mesh": -0.3, "parting_N5–Si10_Å": 4.13, "bonded": "N to 1 Si and 1 Ti; Si to 1 Si and 1 Ti"}}, "at_the_top": {"bonds_to_the_slab_Å": {"N5–Si(s)": [1.77], "Si10–Ti(s)": [2.45], "Si10–Si(s)": [2.59]}, "own_bonds_Å": {"C1–N5": 1.46, "N5–C6": 1.46, "Si10–Cl11": 2.09, "Si10–Cl12": 2.09}, "bader_charge_e": -0.9, "bader_charges_e": {"C1": 0.33, "N5": -1.41, "C6": 0.34, "Si10": 1.24, "Cl11": -0.73, "Cl12": -0.73}, "work_function_eV": {"clean": 4.68, "with_it": 4.58}, "d_band_centre_of_the_bonded_atoms_when_clean_eV": 1.13, "largest_move_of_a_slab_atom_Å": 0.23, "wavenumbers_cm-1": "127i 35 49 61 84 109 121 128 135 188 214 230 246 262 281 481 497 513 924 1041 1066 1112 1142 1235 1391 1411 1415 1427 1435 1454 2883 2884 2942 2950 2995 3007", "structure_Å": "C1 0.00 0.00 2.49; H2 -0.24 -0.44 3.47; H3 0.45 -0.79 1.86; H4 0.76 0.79 2.64; N5 -1.21 0.52 1.87; C6 -1.86 1.58 2.65; H7 -2.76 1.94 2.13; H8 -1.17 2.44 2.80; H9 -2.16 1.19 3.64; Si10 -2.92 -1.90 1.44; Cl11 -1.89 -3.13 2.77; Cl12 -4.26 -0.92 2.71; Si(s) -1.51 0.33 0.14; Ti(s) -2.77 -1.66 -1.00; Si(s) -4.44 -3.44 0.01"}}, "run_times": ["a search for a fragment's poses with the learned potential PET-MAD (84 atoms): 561 s on 16 vCPUs (AMD EPYC).", "a search for a step's saddles with the learned potential PET-MAD (84 atoms): 410 s on 16 vCPUs (AMD EPYC).", "rev-vdW-DF2 search for a saddle and its ends in our DFT code, with the learned potential PET-MAD choosing the steps (84 atoms): 869 s on 16 vCPUs (AMD EPYC).", "rev-vdW-DF2 relaxation of a slab in our DFT code (72 atoms): 25 s on 16 vCPUs (AMD EPYC).", "rev-vdW-DF2 single point on a slab in our DFT code, with a search for lower electronic states, 3 runs (72 to 84 atoms): 14 to 337 s each on 16 vCPUs (AMD EPYC).", "r²SCAN+rVV10 single point on a slab in our DFT code, with a search for lower electronic states, 2 runs (72 to 84 atoms): 85 to 194 s each on 16 vCPUs (AMD EPYC).", "optB88-vdW single point on a slab in our DFT code, with a search for lower electronic states, 2 runs (72 to 84 atoms): 27 to 63 s each on 16 vCPUs (AMD EPYC).", "RPBE single point on a slab in our DFT code, with a search for lower electronic states, 2 runs (72 to 84 atoms): 19 to 47 s each on 16 vCPUs (AMD EPYC).", "searches for saddles and their ends with a learned potential, and not DFT (84 atoms): 22 s on one shared H100.", "rev-vdW-DF2 force constants of an adsorbate by finite differences in our DFT code, 2 runs (84 atoms): 740 to 760 s each on 16 vCPUs (AMD EPYC)."]}